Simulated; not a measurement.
{"formula": "Zn2Sn2SbAs3", "space_group": "C2", "property": "lattice thermal conductivity", "of": {"temperature_K": 600}, "method": {"name": "the phonons' Boltzmann equation with three-phonon, four-phonon and isotope scattering, and wave-like tunnelling between branches, on forces from r²SCAN+rVV10", "program": "The DFT code, phono3py 4.13 and FourPhonon 1.3, with our own scripts for the force constants", "known_error": "In our test of r²SCAN near 300 K on 44 crystals that are bonded in three dimensions, it lay typically 13% above single crystals' measured values and 50% above polycrystals', and one in ten was off by a factor of 2."}, "notes": ["Sb and As are ordered here on sites with like surroundings, over which a real sample may mix them at random. The conductivity is the ordered model's. Scattering by disorder is left out, so the disordered alloy's may be several times lower, above all where it mixes unlike masses.", "The conductivity is a mean over directions, for the perfect lattice as it is at 0 K, whether or not that survives to this temperature.", "The force constants were fitted to the forces in 178 randomly displaced supercells, without the long-range forces of Born charges, for which the crystal's gap in r²SCAN+rVV10 is too narrow.", "The strongest bonds set the cubic forces' share, which says little of a loosely held atom.", "The carriers' medians are weighted by the heat that each mode carries, and that of the free path needn't be the product of the other two. These medians follow whichever modes still carry the heat, so more scattering can raise them.", "Branches are counted from the lowest at each wavevector.", "The phonons' mesh has 1,210 wavevectors, and a listed mode's share of the heat is that of all its equivalent wavevectors together. The modes nearest Γ also stand for the longer waves that the mesh misses, so their shares, and those of the lowest frequencies, depend on the mesh. The four-phonon rates are sampled at random, so the lifetime and share of a mode that is scattered mostly that way can be far off.", "Tunnelling between branches is in the conductivity, and is left out of the shares of the heat and of the medians.", "The grains' walls are taken to scatter every phonon. The values by axis within one grain have the bulk crystal's tunnelling.", "An element's sites are numbered in the order in which the structure lists them.", "Wavevectors q are in the reciprocal axes of the conventional cell.", "The values leave out spin–orbit coupling.", "The remaining notes are on the crystal's structure and ground state.", "The ground state's two gaps alone don't show whether spin–orbit coupling has inverted the bands.", "With spin–orbit coupling a gap in r²SCAN+rVV10 is usually too narrow, unless the bands are inverted, so it needn't be nearer the real one than the gap without."], "caution": "The crystal's structure or ground state is in some doubt; see the notes after the results.", "values": {"conductivity_W_per_m_K": 5.9, "conductivity_by_axis_W_per_m_K": {"a": 6.0, "b": 5.6, "c": 6.0}, "isotopically_pure_conductivity_W_per_m_K": 5.9, "conductivity_in_100_nm_grains_W_per_m_K": 3.1, "conductivity_by_axis_within_one_100_nm_grain_W_per_m_K": {"a": 3.2, "b": 3.1, "c": 3.2}, "frequency_below_which_heat_is_carried_in_100_nm_grains_cm-1": {"50%": 49, "90%": 109}, "percent_of_heat_by_the_lowest_three_branches_in_100_nm_grains": 63, "lattice_thermal_diffusivity_mm2_per_s": 3.8, "isochoric_heat_capacity_MJ_per_m3_K": 1.55, "heat_carriers": {"median_free_path_nm": 98, "median_speed_km_per_s": 2.3, "median_lifetime_ps": 40, "percent_of_heat_capacity_that_carries_half_the_heat": 0.82}, "frequency_below_which_heat_is_carried_cm-1": {"50%": 36, "90%": 91}, "percent_of_heat_by_frequency_cm-1": {"0 to 20": 15, "20 to 40": 41, "40 to 60": 24, "60 to 80": 7, "80 to 100": 5, "100 to 120": 4, "over 120": 4}, "percent_of_heat_by_branch": {"1": 28, "2": 27, "3": 24, "4": 2, "5": 2, "6": 2, "7 to 24": 15}, "modes_that_carry_the_most_heat": [{"branch": 3, "at": "q = (0, 1/11, 0)", "equivalent_wavevectors": 2, "frequency_cm-1": 20, "speed_km_per_s": 3.9, "lifetime_ps": 150, "percent_of_heat": 2.4}, {"branch": 3, "at": "q = (1/5, 0, 0)", "equivalent_wavevectors": 2, "frequency_cm-1": 22, "speed_km_per_s": 4.0, "lifetime_ps": 140, "percent_of_heat": 2.3}, {"branch": 3, "at": "q = (1/5, 1/11, 0)", "equivalent_wavevectors": 4, "frequency_cm-1": 33, "speed_km_per_s": 4.2, "lifetime_ps": 71, "percent_of_heat": 2.1}, {"branch": 3, "at": "q = (0, 1/11, 1/11)", "equivalent_wavevectors": 4, "frequency_cm-1": 34, "speed_km_per_s": 4.3, "lifetime_ps": 64, "percent_of_heat": 2.1}, {"branch": 3, "at": "q = (0, 0, 1/11)", "equivalent_wavevectors": 2, "frequency_cm-1": 24, "speed_km_per_s": 4.2, "lifetime_ps": 100, "percent_of_heat": 1.9}, {"branch": 3, "at": "q = (1/5, 1/11, −1/11)", "equivalent_wavevectors": 4, "frequency_cm-1": 35, "speed_km_per_s": 4.4, "lifetime_ps": 54, "percent_of_heat": 1.9}, {"branch": 3, "at": "q = (1/5, 0, −1/11)", "equivalent_wavevectors": 2, "frequency_cm-1": 26, "speed_km_per_s": 4.3, "lifetime_ps": 91, "percent_of_heat": 1.8}, {"branch": 1, "at": "q = (0, 0, 1/11)", "equivalent_wavevectors": 2, "frequency_cm-1": 13, "speed_km_per_s": 2.6, "lifetime_ps": 220, "percent_of_heat": 1.5}], "heat_capacity_weighted_anharmonic_linewidth_percent_of_frequency": 2.4, "cubic_forces_at_classical_thermal_displacements_percent_of_harmonic": 26, "four_phonon_percent_of_heat_carrying_phonons_scattering": 19, "tunnelling_percent_of_conductivity": 3}, "structure": {"cell": {"a": 13.328, "b": 5.943, "c": 5.956, "beta": 116.46}, "sites": [["Zn", "4c", 0.1314, 0, 0.8672], ["Sn", "4c", 0.1276, 0.4761, 0.3874], ["Sb", "2a", 0, 0.7682, 0], ["As", "2b", 0, 0.2106, 0.5], ["As", "4c", 0.2498, 0.7372, 0.7707]], "relaxed_in": "r²SCAN+rVV10", "starting_structure": "a calculated one from the Open Quantum Materials Database"}, "ground_state": {"method": "r²SCAN+rVV10", "program": "dft", "energy_above_hull_meV_per_atom": 14, "magnetic_order": "none"}, "notes_on_the_results": {"notes": ["The conductivity would be 25% higher without four-phonon scattering, and 1% lower in the relaxation-time approximation.", "Our own correction for the longest sound waves, which phono3py's mesh samples poorly, gives 13% of the conductivity.", "Tunnelling isn't calculated again for the mean values without four-phonon scattering, with one isotope of each element and in grains, but is held at 0.15 W/(m K).", "By the fitted force constants, the lowest optical mode at Γ is 58 cm⁻¹, with 32% of its kinetic energy on Sn, 26% on Zn, 24% on As (19% on As2) and 18% on Sb; and the lowest mode of the waves that double the cell, at q = (1/2, 1/2, 1/2), is 44 cm⁻¹, with 35% of its kinetic energy on Sn, 31% on Sb, 19% on As (14% on As1) and 15% on Zn.", "A separate calculation of its harmonic spectrum, by frozen waves, found no imaginary mode at its own wavevectors.", "The remaining notes are on the crystal's structure and ground state.", "In r²SCAN+rVV10, a gap as narrow as this crystal's is often half the real one, or less."]}, "run_times": {"this_property": ["Drawing of randomly displaced supercells: 1 s on 4 vCPUs (Intel Xeon).", "r²SCAN+rVV10 single point, 182 runs: from 11 s (24 atoms, 32 k-points) to 91 s (40 atoms, 24 k-points) on 16 vCPUs, summing to 83 min.", "phono3py and FourPhonon, phonon Boltzmann transport with three-phonon scattering and randomly sampled four-phonon processes, after a fit of force constants to given forces (8 atoms, 1,210 three-phonon q-points): 5.1 min on 16 vCPUs (Intel Xeon).", "Together these used 23 vCPU-hours."]}}